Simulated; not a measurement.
{"property": "core-level binding energies and their shifts (XPS)", "surface": "fluorinated monoclinic HfO₂(-111), with 18.3 F per nm²", "species": "Mo(CO)6 (hexacarbonylmolybdenum), adsorbed whole. 1 of its O is bonded to 1 Hf of the surface. Within the slab 1 Hf–F bond opened.", "structure_from": "r²SCAN+rVV10 in our DFT code relaxed it, after a search with a learned potential. It's the lowest structure found in which the adsorbate stays whole, and its reactions, which may lead lower, weren't searched for. In that functional it lies at -0.70 eV from the clean slab and the free adsorbate.", "series": ["Core levels after adsorption of the metal carbonyls on fluorinated monoclinic HfO₂(-111), with 18.3 F per nm², changing the metal", "Core levels after adsorption of compounds of Mo on fluorinated monoclinic HfO₂(-111), with 18.3 F per nm², changing the ligands", "Core levels after adsorption of Mo(CO)6 on fluorinated crystalline oxides, changing the oxide", "Core levels after adsorption of Mo(CO)6 on monoclinic HfO₂(-111), changing how the surface is ended"], "slab": "The slab was cut from the bulk crystal, with 3 trilayers, of which the lowest is held. Some of the top layer's O were each exchanged for two F, at places that were sought with the learned potential PET-MAD and ranked in r²SCAN+rVV10. That layer is an oxyfluoride, with about a quarter of the F below the surface. Its back has the same ending, which is held too. Here its cell has 48 F, 36 Hf, 54 O, Mo and 6 C in all, on 1.31 nm², which makes 0.76 of the added species per nm². The clean face is metastable, as a rearranged form of a slab of 132 atoms lies about 2.0 eV lower in r²SCAN+rVV10.", "definition": "A binding energy is the energy that takes one electron out of that atom's core shell, with the other electrons relaxed and the nuclei held, as in the main line of an X-ray photoelectron spectrum (XPS). It counts from the clean face's vacuum level, with the substrate's own lines held where they are on the clean face, as spectra are aligned in practice. A measured spectrum counts from the sample's Fermi level, and so lies several eV lower, so it's the distances between the lines here, the substrate's included, that compare with one. A shift is this line less the other, so that a positive one is a higher binding energy. Its initial-state part is the change in the depth of the shell's Kohn–Sham level without a hole, and its final-state part is the rest, which is negative where the hole is better screened. Satellites, multiplets and vibrations are left out.", "method": "Plane-wave PAW DFT in VASP 6.6.1, in r²SCAN, HSE06 and PBEsol, all on that one structure, with a cutoff of 450 eV, real-space projectors, Gaussian smearing of 0.05 eV, the Γ point, and the Coulomb kernel cut off across the vacuum. The PAW files are F, Hf_sv_GW, O, Mo_sv and C. Each energy is the difference of two self-consistent total energies, with and without the hole (ΔSCF). The hole is spherical and has no spin, and the rest of the core is frozen. The runs have no spin. The electron leaves the slab. Our own classical correction turns the thin slab, with a hole in every cell, into a thick solid with one hole. It treats the hole as a charge in a layered dielectric (after Komsa and Pasquarello, Phys. Rev. Lett. 110, 095505, 2013), whose permittivity is the slab's own answer to a field in r²SCAN. With a hole the bands' fillings are held, with few or no empty bands, so VASP's warnings of too few bands and of their order are expected. The energy is minimised until a step gains under 3 meV, or for at most 16 steps (twice, if those still gain over 30), in PBEsol from the ground state's orbitals, and then in each other functional from the last one's. That aims at the state which grows out of the ground state, though where the hole pulls an empty level down, electrons can drift into it. Charges are Bader's, from critic2, and count the hole's own. They're only a rough guide to a shift, since a hole makes its atom's basin swell, and the border between two atoms of one element moves easily. So a species' gain of Bader electrons overstates what the hole draws from the slab, most of all where its atom is bonded to the surface. A bond here is a distance within about 0.4 Å of the sum of two covalent radii.", "scale": "", "known_errors": "Our lab check was on OH, water and small molecules on oxides, half of them on TiO₂. r²SCAN missed 14 measured shifts between two lines of one element in one sample by 0.30 eV on average, or 11% of their mean size (HSE06 by 0.31 eV and PBEsol by 0.29 eV), and by 1.1 at most, and had the right sign in 14 of the 14 of 0.2 eV or more. It missed 4 distances between lines of unlike elements by 0.34 eV on average, or 0.16% (HSE06 by 0.26 eV and PBEsol by 0.53 eV), and by 0.5 at most. That met our own marks. It had no case like this one, with such a species on this sort of substrate, so these values' errors may be larger. A transition metal's own line in a compound is less sure: r²SCAN missed 6 measured shifts of Ti, Cr, Fe and Co between gases by 0.45 eV on average, or 18% (HSE06 by 0.30 eV). The scale of Mo and Hf is set in a metallic crystal, and carries over to other materials less well. On such scales r²SCAN's binding energies of gases were off from measurements by -0.1 to +0.1 eV for Sn, -1.2 to -0.3 eV for Ti, -1.1 to -0.3 eV for Cr, +0.3 to +0.4 eV for Fe and +0.2 to +0.9 eV for Co (at most 0.3%), and no other element was tested. A distance between such a line and another element's has that error too, and shifts between like compounds should be surer. On the molecules by which we chose the PAW files, r²SCAN's shifts differed on average from those of all-electron PySCF, whose whole core relaxes, by 0.17 eV for Mo (3%; 4 molecules; 0.04 eV in the final-state part alone), 0.03 eV for O (2%; 8 molecules; 0.05 eV in the final-state part alone), 0.05 eV for C (1%; 10 molecules; 0.03 eV in the final-state part alone), 0.04 eV for Hf (2%; 3 molecules; 0.25 eV in the final-state part alone) and 0.03 eV for F (3%; 8 molecules; 0.01 eV in the final-state part alone). In tests on a few insulators and semiconductors, a line moved by 0.03 eV on average and 0.16 at most with the holes twice as far apart, at the same coverage (21 holes, in PBEsol); by 0.03 eV on average and 0.10 at most with a thicker slab (9 holes, in PBEsol); by 0.01 eV on average and 0.08 at most with a finer k-mesh (15 holes, in PBEsol); by 0.03 eV on average and 0.13 at most with a cutoff of 600 eV and exact projectors (9 holes, in r²SCAN). Between our thin slabs of one compound, the distance of the substrate's own lines from each other varies by up to about 0.4 eV (0.7 in SrTiO₃). No shift of a surface species from a free molecule was checked against measurements, and such a one also has the error of the face's vacuum level. The lines are for this coverage, and include the field of the species in the other cells. In three PBEsol tests outside metals, a quarter of the coverage moved a line by 0.14 to 0.37 eV, or 14 to 27% of the species' change to the vacuum level. A line also depends on its structure: bonds 0.02 Å shorter moved one molecule's Hf 4f by 0.22 eV.", "substrate": {"about": "Its own lines are of a hole on one atom near the clean slab's middle, which is only 5 Å under its outermost atoms, moved by their initial-state shifts to the mean of that element's atoms there.", "binding_energy_eV": {"Hf 4f7/2": {"r²SCAN": 23.8, "HSE06": 23.9, "PBEsol": 23.3}, "O 1s": {"r²SCAN": 537.84, "HSE06": 537.95, "PBEsol": 537.83}}, "standard_deviation_of_those_atoms'_levels_in_r²SCAN_eV": {"Hf": 0.08, "O": 0.21}, "electronic_permittivity_in_the_slab's_middle_in_r²SCAN": 4.4, "change_of_the_vacuum_level_from_the_clean_face's_in_r²SCAN_eV": -0.54}, "lines": [{"line": "Mo 3d5/2", "atom": "Mo1", "which_is": "Mo in Mo(CO)6, bonded to 6 C", "atoms_like_it_with_itself": 1, "bond_lengths_ang": {"C": [1.99, 2.05, 2.06, 2.07, 2.07, 2.08]}, "height_over_the_clean_face's_outermost_heavy_atom_ang": 2.8, "binding_energy_eV": {"r²SCAN": 234.75, "HSE06": 234.77, "PBEsol": 234.63}, "shifts": [{"from": "free Mo(CO)6's Mo bonded to 6 C", "eV": {"r²SCAN": -0.1, "HSE06": -0.08, "PBEsol": -0.16}, "initial-state_part_in_r²SCAN_eV": 0.72, "final-state_part_in_r²SCAN_eV": -0.82}], "in_r²SCAN": {"bader_charge_without_and_with_the_hole_e": [1.41, 1.12], "species'_gain_of_bader_electrons_with_the_hole": 0.05, "correction_for_the_hole's_images_already_included_eV": 3.07}}, {"line": "O 1s", "atom": "O2", "which_is": "O in Mo(CO)6, bonded to C, and to Hf of the surface", "atoms_like_it_with_itself": 1, "bond_lengths_ang": {"C": [1.16], "surface Hf": [2.44]}, "height_over_the_clean_face's_outermost_heavy_atom_ang": 0.2, "binding_energy_eV": {"r²SCAN": 539.74, "HSE06": 539.72, "PBEsol": 539.7}, "shifts": [{"from": "the substrate's own line", "eV": {"r²SCAN": 1.91, "HSE06": 1.77, "PBEsol": 1.87}, "initial-state_part_in_r²SCAN_eV": 1.49, "final-state_part_in_r²SCAN_eV": 0.42}, {"from": "free Mo(CO)6's O bonded to C", "eV": {"r²SCAN": -0.04, "HSE06": -0.07, "PBEsol": -0.1}, "initial-state_part_in_r²SCAN_eV": 1.05, "final-state_part_in_r²SCAN_eV": -1.09}], "in_r²SCAN": {"bader_charge_without_and_with_the_hole_e": [-1.22, -0.75], "species'_gain_of_bader_electrons_with_the_hole": 0.08, "correction_for_the_hole's_images_already_included_eV": 2.98}}, {"line": "C 1s", "atom": "C3", "which_is": "C in Mo(CO)6, bonded to O and Mo", "atoms_like_it_with_itself": 6, "bond_lengths_ang": {"O": [1.14], "Mo": [2.07]}, "height_over_the_clean_face's_outermost_heavy_atom_ang": 1.8, "binding_energy_eV": {"r²SCAN": 293.28, "HSE06": 293.67, "PBEsol": 293.23}, "shifts": [{"from": "free Mo(CO)6's C bonded to O and Mo", "eV": {"r²SCAN": -0.11, "HSE06": -0.09, "PBEsol": -0.17}, "initial-state_part_in_r²SCAN_eV": 0.65, "final-state_part_in_r²SCAN_eV": -0.76}], "in_r²SCAN": {"bader_charge_without_and_with_the_hole_e": [0.94, 0.41], "species'_gain_of_bader_electrons_with_the_hole": 0.05, "range_of_the_like_atoms'_initial-state_shifts_from_this_one_eV": [-0.14, 0.47], "correction_for_the_hole's_images_already_included_eV": 3.05}}, {"line": "O 1s", "atom": "O4", "which_is": "O in Mo(CO)6, bonded to C", "atoms_like_it_with_itself": 5, "bond_lengths_ang": {"C": [1.14]}, "height_over_the_clean_face's_outermost_heavy_atom_ang": 4.4, "binding_energy_eV": {"r²SCAN": 539.67, "HSE06": 539.7, "PBEsol": 539.64}, "shifts": [{"from": "the substrate's own line", "eV": {"r²SCAN": 1.84, "HSE06": 1.75, "PBEsol": 1.81}, "initial-state_part_in_r²SCAN_eV": 1.07, "final-state_part_in_r²SCAN_eV": 0.77}, {"from": "free Mo(CO)6's O bonded to C", "eV": {"r²SCAN": -0.11, "HSE06": -0.1, "PBEsol": -0.16}, "initial-state_part_in_r²SCAN_eV": 0.63, "final-state_part_in_r²SCAN_eV": -0.74}], "in_r²SCAN": {"bader_charge_without_and_with_the_hole_e": [-1.13, -0.67], "species'_gain_of_bader_electrons_with_the_hole": 0.05, "range_of_the_like_atoms'_initial-state_shifts_from_this_one_eV": [-0.14, 0.29], "correction_for_the_hole's_images_already_included_eV": 3.12}}, {"line": "Hf 4f7/2", "atom": "Hf5", "which_is": "surface Hf bonded to 3 O and 4 F, and to O of the species", "atoms_like_it_with_itself": 1, "bond_lengths_ang": {"O": [1.95, 2.02, 2.26], "F": [2.04, 2.06, 2.12, 2.38], "species O": [2.44]}, "height_over_the_clean_face's_outermost_heavy_atom_ang": -2.2, "doubt": "Its energy was slow to settle, probably as electrons drifted into a level that the hole pulls down. So every functional's value may include some or all of that transfer, and a measured line may be split, or lie higher. ", "binding_energy_eV": {"r²SCAN": 24.7, "HSE06": 24.9, "PBEsol": 24.22}, "shifts": [{"from": "the substrate's own line", "eV": {"r²SCAN": 0.9, "HSE06": 1.01, "PBEsol": 0.92}, "initial-state_part_in_r²SCAN_eV": 0.82, "final-state_part_in_r²SCAN_eV": 0.08}], "in_r²SCAN": {"bader_charge_without_and_with_the_hole_e": [2.72, 2.83], "correction_for_the_hole's_images_already_included_eV": 2.68}}, {"line": "F 1s", "atom": "F6", "which_is": "surface F bonded to Hf", "atoms_like_it_with_itself": 1, "bond_lengths_ang": {"Hf": [1.91]}, "height_over_the_clean_face's_outermost_heavy_atom_ang": -0.5, "binding_energy_eV": {"r²SCAN": 691.09, "HSE06": 691.08, "PBEsol": 691.0}, "in_r²SCAN": {"bader_charge_without_and_with_the_hole_e": [-0.68, 0.04], "correction_for_the_hole's_images_already_included_eV": 2.6}}, {"line": "Hf 4f7/2", "atom": "Hf7", "which_is": "surface Hf bonded to 4 F and 4 O", "atoms_like_it_with_itself": 1, "bond_lengths_ang": {"F": [1.89, 2.07, 2.19, 2.23], "O": [2.1, 2.14, 2.27, 2.4]}, "height_over_the_clean_face's_outermost_heavy_atom_ang": -2.2, "doubt": "Its energy was slow to settle, probably as electrons drifted into a level that the hole pulls down. So every functional's value may include some or all of that transfer, and a measured line may be split, or lie higher. ", "binding_energy_eV": {"r²SCAN": 24.78, "HSE06": 24.88, "PBEsol": 24.24}, "shifts": [{"from": "the substrate's own line", "eV": {"r²SCAN": 0.98, "HSE06": 0.98, "PBEsol": 0.94}, "initial-state_part_in_r²SCAN_eV": 0.65, "final-state_part_in_r²SCAN_eV": 0.33}], "in_r²SCAN": {"bader_charge_without_and_with_the_hole_e": [2.73, 2.89], "correction_for_the_hole's_images_already_included_eV": 2.57}}], "agreement_of_the_functionals": {"shifts_whose_sign_they_agree_on": 4, "shifts_whose_sign_they_disagree_on": 0, "other_shifts_within_0.1_eV_of_zero_in_one_or_more": 4, "their_mean_span": "0.08 eV, or 11% of the shifts' mean size"}, "clean_face's_top_atoms'_binding_energies_in_r²SCAN_eV": ["F bonded to Hf, 0.0 Å deep: 690.96", "Hf bonded to 5 F and 3 O, 1.8 Å deep: 24.59", "O bonded to 3 Hf, 1.9 Å deep: 538.40", "F bonded to 2 Hf, 0.9 Å deep: 692.22", "F bonded to 3 Hf, 1.4 Å deep: 693.89", "Hf bonded to 5 F and 4 O, 2.1 Å deep: 25.17", "Hf bonded to 3 O and 4 F, 2.2 Å deep: 24.73", "Hf bonded to 3 F and 4 O, 2.7 Å deep: 24.60"], "structure": {"about": "In Å, with z along the outward normal. The atoms with lines are numbered, and the rest of the species and the slab's nearest atoms follow.", "cell_ang": [[11.87, 0.0, 0.0], [-4.945, 11.033, 0.0], [0.0, 0.0, 27.0]], "atoms": ["Mo1 0.00 0.00 0.00", "O2 1.65 0.70 -2.59", "C3 -1.50 -1.10 -0.92", "O4 2.20 1.66 1.61", "Hf5 2.35 0.47 -4.92", "F6 -2.45 4.01 -3.24", "Hf7 -0.12 2.79 -4.97", "C -0.99 -0.30 1.81", "O -1.51 -0.44 2.81", "C 1.42 1.07 1.03", "C -1.10 1.72 -0.33", "O -1.70 2.67 -0.51", "C 1.09 -1.73 0.26", "O 1.69 -2.69 0.40", "O -2.35 -1.71 -1.34", "C 1.01 0.39 -1.66", "F -0.57 1.91 -3.36", "Hf -3.37 4.19 -4.90", "O 1.92 2.37 -4.72", "O 2.29 0.05 -6.89", "F 3.83 -0.02 -3.61", "F 1.16 -1.09 -4.31", "F 0.63 4.21 -3.67", "F 4.28 0.95 -5.65", "O 0.24 0.80 -5.67", "F -1.33 4.57 -5.40", "F -2.27 2.21 -5.15", "O -0.50 2.78 -7.21", "F 3.41 -1.63 -5.26", "O 1.12 4.58 -5.97", "F -4.57 2.67 -4.19", "O -3.79 6.09 -4.61", "F -1.75 -0.60 -3.88", "F 4.27 7.43 -3.57", "F -1.13 6.77 -3.88", "F -3.23 1.00 -2.70", "F -2.65 8.37 -2.73", "Hf 2.72 4.21 -4.52", "Hf 5.44 -0.90 -4.83", "Hf -0.66 -1.06 -5.50"]}, "run_times": ["the ground state of a slab in VASP, in PBEsol and then r²SCAN and then HSE06, with its answer to a field (145 atoms): 6,889 s on 16 vCPUs (Intel Xeon).", "a core hole of a slab in VASP, in PBEsol and then r²SCAN and then HSE06, 7 runs (145 atoms): 3,157 to 4,527 s each on 16 vCPUs (AMD EPYC, Intel Xeon)."]}